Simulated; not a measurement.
{"formula": "Mg4Ta2O9", "space_group": "P-3c1", "property": "the band gap in LAK, TASK, mTASK or HLE17, semilocal stand-ins for a hybrid", "method": {"name": "a meta-GGA made for gaps, starting from the crystal as relaxed in r²SCAN", "program": "VASP 6.6.1", "settings": {"functional": "HLE17"}, "run_in": "HLE17", "in_general": "Each meta-GGA is self-consistent on the ground state's structure and magnetic order, without spin–orbit coupling. In our tests against measured gaps, mean errors for s–p semiconductors and wide-gap insulators were: TASK +0.1 and −0.5 eV, mTASK +0.4 and +0.5, LAK −0.2 and −2.4, HLE17 −0.3 and −1.7, and r²SCAN −0.6 and −2.5. All were low for oxides with empty d shells, and TASK averaged −0.7 in oxides and fluorides. VASP gives the levels, and our own scripts find the band edges. Any check in GPAW calls Libxc through a wrapper of our own for LAK and HLE17, and makes some of its PAW files afresh.", "caveats": ["HLE17's authors scaled its exchange and correlation empirically, partly to match semiconductors' measured band gaps, and this crystal may have been among those used."]}, "values": {"band_gap_in_HLE17_in_eV": 4.51, "excess_of_the_least_direct_gap_over_the_band_gap_in_HLE17_in_eV": 0.01}, "structure": {"cell": {"a": 5.155, "c": 14.029}, "sites": [["Mg", "4d", "1/3", "2/3", 0.0162], ["Mg", "4d", "1/3", "2/3", 0.3094], ["Ta", "4c", 0, 0, 0.1427], ["O", "6f", 0.2885, 0, 0.25], ["O", "12g", 0.0287, 0.3467, 0.9153]], "relaxed_in": "r²SCAN", "starting_structure": "a measured one from the Crystallography Open Database"}, "notes_on_the_results": {"notes": ["Band gap in HLE17, by VASP, on the structure that r²SCAN gave: 4.51 eV, indirect, from K to Γ. The least direct gap is 4.52 eV, at Γ.", "Band gap in r²SCAN itself, by our DFT code in the ground state: 4.85 eV, direct, at Γ."]}, "run_times": {"this_calculation": ["VASP, HLE17 ground state and band-edge search (30 atoms, 36 k-points): 9.4 min on 16 vCPUs (AMD EPYC)."]}}